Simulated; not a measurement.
{"formula": "LaPO4", "space_group": "P2_1/c", "property": "the electronic and static permittivities, Born charges and optical vibrations at Γ", "method": {"name": "the dielectric response, starting from the crystal as relaxed in r²SCAN+D3", "program": "our DFT code", "run_in": "r²SCAN+D3", "as_run": ["Our DFT code calculated the response to a field and the vibrations at Γ by perturbation theory in r²SCAN+D3, for the relaxed crystal."], "by_quantity": ["birefringence: r²SCAN+D3, of the electrons alone, at long wavelengths; in size", "refractive index: r²SCAN+D3, of the electrons alone, at long wavelengths"], "in_general": "Perturbation theory gives the electronic permittivity and, except in most magnets, the Born charges. Where it can't take the ground state's functional, another stands in. Harmonic vibrations give the ions' part. Against measurements, r²SCAN's electronic permittivity was typically 5% off (HSE06's 2%), at worst 31% high or 66% low, and the top frequency 3%. Across 120 crystals, r²SCAN's static permittivity was typically 4% off below 20, and 21% above. Our DFT code gives the electrons' response and force constants. A repeat uses VASP. Our own scripts take slopes where runs give only forces or Berry phases, impose symmetry and sum rules, find the modes, and apply Gonze and Lee's formulas."}, "notes": ["Our DFT code calculated the response to a field and the vibrations at Γ by perturbation theory in r²SCAN+D3, for the relaxed crystal."], "structure": {"cell": {"a": 6.494, "b": 7.071, "c": 8.279, "beta": 126.6}, "sites": [["La", "4e", 0.1795, 0.1603, 0.2814], ["P", "4e", 0.309, 0.6644, 0.1956], ["O", "4e", 0.1177, 0.6683, 0.6197], ["O", "4e", 0.1976, 0.5079, 0.2515], ["O", "4e", 0.3285, 0.6086, 0.0253], ["O", "4e", 0.4161, 0.2155, 0.1282]], "relaxed_in": "r²SCAN+D3", "starting_structure": "a measured one from the Crystallography Open Database"}, "values": {"electronic_permittivity": 3.36, "static_permittivity": 11.8, "refractive_index": 1.832, "birefringence": 0.057, "lowest_optical_vibration_at_Γ_in_cm⁻¹": 87, "highest_vibration_at_Γ_without_the_longitudinal_shift_in_cm⁻¹": 1091, "highest_vibration_at_Γ_with_the_longitudinal_shift_in_cm⁻¹": 1169}, "notes_on_the_results": {"notes": ["Electronic permittivity ε∞, with the ions held: 3.28 along b, and from 3.29 to 3.49 in the plane of a and c, with a mean of 3.36. Well below the gap and above the vibrations, the mean gives a refractive index of 1.832, and the birefringence is 0.057.", "Born charges in e, as means over directions: La +4.26, P +3.62 (principal values +3.33, +3.39 and +4.15), O1 −1.99 (principal values −2.62, −1.80 and −1.56), O2 −1.98 (principal values −2.92, −1.96 and −1.06), O3 −1.96 (principal values −2.75, −1.88 and −1.27), O4 −1.95 (principal values −2.81, −2.00 and −1.03).", "Static permittivity, with the ions free and the cell held: 11.0 along b, and from 11.5 to 12.8 in the plane of a and c, with a mean of 11.8. Of the 8.43 that the ions add to the mean, 1.85 comes from the vibration at 202 cm⁻¹ (kinetic energy 47% O and 44% La), 1.16 from that at 192 cm⁻¹ (58% O, 26% La and 15% P) and 1.10 from that at 149 cm⁻¹ (75% O and 16% La). The lowest vibration that adds 0.1 or more is at 91 cm⁻¹ (80% La and 15% O), and adds 0.17. The polar vibrations' mean frequency, weighted by what each adds and taken over inverse squares, is 181 cm⁻¹.", "Optical vibrations at Γ, without the longitudinal shift, run from 87 to 1091 cm⁻¹, and number 69. The lowest one's kinetic energy is 72% La and 23% O, and the highest one's 58% O and 42% P. With the field that a long polar wave brings, the highest frequency in any direction is 1169 cm⁻¹."]}, "run_times": {"this_calculation": ["Our DFT code, r²SCAN+D3 DFPT Γ-point phonons, permittivity and Born charges with their ground state (24 atoms, 36 k-points): 9.7 min on 16 vCPUs (Intel Xeon)."]}}